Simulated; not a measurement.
{"formula": "Mn3(AsO4)2", "space_group": "P2_1/c", "property": "lattice thermal conductivity", "of": {"temperature_K": 300}, "method": {"name": "the phonons' Boltzmann equation with three-phonon, four-phonon and isotope scattering but none by spins, and wave-like tunnelling between branches, on forces from r²SCAN+U", "program": "The DFT code, phono3py 4.13 and FourPhonon 1.3, with our own scripts for the force constants", "known_error": "In our test of r²SCAN near 300 K on 7 crystals with such strongly damped phonons, it was typically a factor of 1.4 from the measured value, and mostly too low. None of those was a metal or a magnet, or held hydrogen."}, "notes": ["The conductivity is a mean over directions, for the perfect lattice as it is at 0 K, whether or not that survives to this temperature.", "The force constants were fitted to the forces in 70 randomly displaced supercells, with Born charges found by perturbation theory with PBEsol+U, on the crystal as relaxed in that, with a U of 3.9 eV on Mn.", "The forces are those of the ferrimagnetic state that was calculated, at 0 K. Heat that the spins carry is left out, and so is their scattering of phonons. That scattering would lower the lattice's part, above all where the spins are disordered. In our test at 300 K, MnF₂, MnO and MnTe, and NiO and Fe₂O₃ with a U, came out at 0.7 to 1.4 times their measured conductivities, but Cr₂O₃ at 3.4 times.", "The strongest bonds set the cubic forces' share, which says little of a loosely held atom.", "The carriers' medians are weighted by the heat that each mode carries, and that of the free path needn't be the product of the other two. These medians follow whichever modes still carry the heat, so more scattering can raise them.", "Branches are counted from the lowest at each wavevector.", "The phonons' mesh has 245 wavevectors, and a listed mode's share of the heat is that of all its equivalent wavevectors together. The modes nearest Γ also stand for the longer waves that the mesh misses, so their shares, and those of the lowest frequencies, depend on the mesh. The four-phonon rates are sampled at random, so the lifetime and share of a mode that is scattered mostly that way can be far off.", "Tunnelling between branches is in the conductivity, and is left out of the shares of the heat and of the medians.", "An element's sites are numbered in the order in which the structure lists them.", "The heat capacity and the diffusivity too are the vibrations' alone.", "Wavevectors q are in the reciprocal axes of the conventional cell.", "The remaining notes are on the crystal's structure and ground state.", "In our tests on oxides of divalent Mn or Ni, the gap in r²SCAN with a U was mostly too narrow, by up to 1.8 eV.", "r²SCAN+U can choose the wrong magnetic order, or give one to a crystal that really has none."], "caution": "Some of these results are doubtful; see the notes after them.", "structure": {"cell": {"a": 5.458, "b": 6.85, "c": 10.127, "beta": 115.96}, "sites": [["Mn", "2a", 0, 0, 0], ["Mn", "4e", 0.2745, 0.1477, 0.3773], ["As", "4e", 0.3476, 0.6582, 0.3052], ["O", "4e", 0.1174, 0.6997, 0.1302], ["O", "4e", 0.232, 0.0322, 0.8688], ["O", "4e", 0.3383, 0.1188, 0.1862], ["O", "4e", 0.3782, 0.6528, 0.9187]], "relaxed_in": "r²SCAN+U (U = 1.7 eV on Mn)", "starting_structure": "a measured one from the Crystallography Open Database"}, "values": {"conductivity_W_per_m_K": 1.4, "conductivity_by_axis_W_per_m_K": {"a": 1.4, "b": 1.5, "c": 1.1}, "principal_conductivities_W_per_m_K": [1.1, 1.4, 1.5], "isotopically_pure_conductivity_W_per_m_K": 1.4, "conductivity_in_100_nm_grains_W_per_m_K": 1.3, "conductivity_by_axis_within_one_100_nm_grain_W_per_m_K": {"a": 1.3, "b": 1.4, "c": 1.0}, "frequency_below_which_heat_is_carried_in_100_nm_grains_cm-1": {"50%": 77, "90%": 249}, "percent_of_heat_by_the_lowest_three_branches_in_100_nm_grains": 47, "lattice_thermal_diffusivity_mm2_per_s": 0.57, "isochoric_heat_capacity_MJ_per_m3_K": 2.39, "heat_carriers": {"median_free_path_nm": 3.0, "median_speed_km_per_s": 2.3, "median_lifetime_ps": 1.5, "percent_of_heat_capacity_that_carries_half_the_heat": 1.7}, "frequency_below_which_heat_is_carried_cm-1": {"50%": 61, "90%": 238}, "percent_of_heat_by_frequency_cm-1": {"0 to 50": 44, "50 to 100": 20, "100 to 150": 10, "150 to 200": 10, "200 to 250": 7, "250 to 300": 2, "300 to 350": 1, "over 350": 5}, "percent_of_heat_by_branch": {"1": 16, "2": 28, "3": 9, "4": 2, "5": 2, "6": 2, "7 to 78": 41}, "modes_that_carry_the_most_heat": [{"branch": 2, "at": "q = (0, 0, 1/5)", "equivalent_wavevectors": 2, "frequency_cm-1": 20, "speed_km_per_s": 2.8, "lifetime_ps": 31, "percent_of_heat": 4.8}, {"branch": 2, "at": "q = (1/7, 0, −1/5)", "equivalent_wavevectors": 2, "frequency_cm-1": 25, "speed_km_per_s": 3.0, "lifetime_ps": 20, "percent_of_heat": 4.5}, {"branch": 1, "at": "q = (0, 1/7, 1/5)", "equivalent_wavevectors": 4, "frequency_cm-1": 28, "speed_km_per_s": 2.8, "lifetime_ps": 15, "percent_of_heat": 4.0}, {"branch": 2, "at": "q = (1/7, 1/7, 0)", "equivalent_wavevectors": 4, "frequency_cm-1": 39, "speed_km_per_s": 3.2, "lifetime_ps": 7.4, "percent_of_heat": 2.9}, {"branch": 3, "at": "q = (0, 1/7, 0)", "equivalent_wavevectors": 2, "frequency_cm-1": 39, "speed_km_per_s": 5.2, "lifetime_ps": 5.2, "percent_of_heat": 2.6}, {"branch": 2, "at": "q = (0, 1/7, 1/5)", "equivalent_wavevectors": 4, "frequency_cm-1": 31, "speed_km_per_s": 3.0, "lifetime_ps": 6.4, "percent_of_heat": 2.0}, {"branch": 2, "at": "q = (0, 1/7, 0)", "equivalent_wavevectors": 2, "frequency_cm-1": 21, "speed_km_per_s": 3.0, "lifetime_ps": 11, "percent_of_heat": 1.9}, {"branch": 2, "at": "q = (1/7, 0, 0)", "equivalent_wavevectors": 2, "frequency_cm-1": 27, "speed_km_per_s": 2.5, "lifetime_ps": 9.6, "percent_of_heat": 1.5}], "heat_capacity_weighted_anharmonic_linewidth_percent_of_frequency": 5.9, "cubic_forces_at_classical_thermal_displacements_percent_of_harmonic": 16, "four_phonon_percent_of_heat_carrying_phonons_scattering": 17, "tunnelling_percent_of_conductivity": 39}, "ground_state": {"method": "r²SCAN+U", "program": "dft", "energy_above_hull_meV_per_atom": 0, "magnetic_order": "ferrimagnetic", "kind_of_order_is_decided_in_this_method": false}, "notes_on_the_results": {"notes": ["The direction of the lowest principal value lies 1° from c.", "The conductivity would be 17% higher without four-phonon scattering, and unchanged in the relaxation-time approximation.", "Our own correction for the longest sound waves, which phono3py's mesh samples poorly, gives 8% of the conductivity.", "The grains' walls are taken to scatter every phonon. The conductivity in grains includes 0.52 W/(m K) of tunnelling, which was calculated again with the walls' scattering added to the modes' widths. The values by axis within one grain include tunnelling.", "Tunnelling isn't calculated again for the mean values without four-phonon scattering and with one isotope of each element, but is held at 0.52 W/(m K).", "By the fitted force constants, the lowest optical mode at Γ is 47 cm⁻¹, with 49% of its kinetic energy on Mn (35% on Mn2 and 14% on Mn1), 38% on O (17% on O2 and 13% on O4) and 13% on As; and the lowest mode of the waves that double the cell, at q = (0, 0, 1/2), is 43 cm⁻¹, moving the atoms mostly along b, with 42% of its kinetic energy on Mn (32% on Mn2), 30% on As and 28% on O. A mode can be low because its atoms are heavy, so these shares needn't show which atom is held most loosely.", "At 300 K its phonons are strongly damped. Heat then also shifts their frequencies, which is left out, and can change the value by a third or more.", "A separate calculation of its harmonic spectrum, by frozen waves, found no imaginary mode at its own wavevectors.", "The remaining notes are on the crystal's structure and ground state.", "The magnetic order is undecided, since the lowest states are too close to rank with confidence.", "The gap depends on the order: in r²SCAN+U and on the same k-points, another state, with opposed spins and no net moment, has a gap that is 0.21 eV wider."]}, "run_times": {"this_property": ["Drawing of randomly displaced supercells: 3 s on 4 vCPUs (AMD EPYC).", "r²SCAN+U single point, 74 runs (spin-polarised): from 12 s (78 atoms, 4 k-points) to 72 s (130 atoms, 6 k-points) on 16 vCPUs, summing to 39 min.", "PBEsol+U single point (26 atoms, 30 k-points, spin-polarised): 29 s on 4 vCPUs (AMD EPYC).", "PBEsol+U single point (26 atoms, 120 k-points, spin-polarised): 25 s on 16 vCPUs (AMD EPYC).", "PBEsol+U relaxation (26 atoms, 30 k-points, spin-polarised, 5 steps): 16 s on 16 vCPUs (AMD EPYC).", "PBEsol+U single point with band energies, 2 runs (26 atoms, 120 k-points, spin-polarised): 26 s (bands at 32 k-points) and 31 s (bands at 76 k-points) on 16 vCPUs (AMD EPYC).", "PBEsol+U DFPT permittivity and Born charges with their ground state (26 atoms, 40 k-points, further k-points of its own for the field's response, spin-polarised): 1.8 min on 16 vCPUs (AMD EPYC).", "phono3py and FourPhonon, phonon Boltzmann transport with three-phonon scattering and randomly sampled four-phonon processes, after a fit of force constants to given forces (26 atoms, 245 three-phonon q-points): 8.9 min on 16 vCPUs (AMD EPYC).", "Together these used 14 vCPU-hours."]}}